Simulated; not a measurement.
{"formula": "Mg2FeO2(BO3)", "space_group": "Pbam", "property": "magnetic ground state among collinear orders", "method": {"name": "r²SCAN+U (U = 2.5 eV on Fe)", "program": "dft", "known_error": "On oxides and halides with a U in our tests, it told rightly whether a magnet has a net moment or is an antiferromagnet in 158 of 184, missed measured ordered moments by 0.3 μB on average, and gave an order to 10 of 11 that really have none. Its competing phases and elements may have used any of our builds. Put on one zero, their energies agreed within 0.13 meV per atom in nine of ten, but about one magnetic run in fifty ended in another state."}, "notes": ["The moments are spins alone, and a site's is that within a sphere whose radius is about 0.4 of its atom's shortest bond.", "A label such as O1 counts that element's sites, in the structure's order.", "In our tests on oxides, the gap in r²SCAN with a U missed measured ones by 0.5 eV on average, and was about as often too wide as too narrow."], "caution": "Some of these results are doubtful; see the notes after them.", "values": {"magnetic_order": "antiferromagnetic", "kind_of_order_is_decided_in_this_method": true, "net_moment_μB_per_formula_unit": 0.0, "site_moments_μB": {"Fe": [3.98, -3.98], "O1": [0.25, -0.25], "O2": [0.2, -0.2], "O4": [0.06, -0.06], "O5": [0.05, -0.05]}, "list_of_orders": [{"order": "the ground state's order (spins opposed in none of the Fe–Fe pairs at 3.01 Å, all at 5.27 Å, all at 5.62 Å and none at 5.69 Å)", "energy_meV_per_magnetic_atom": -8.4}, {"order": "spins opposed in none of the Fe–Fe pairs at 3.01 Å, none at 5.27 Å, none at 5.62 Å and all at 5.69 Å", "energy_meV_per_magnetic_atom": -7.9}, {"order": "spins opposed in none of the Fe–Fe pairs at 3.01 Å, none at 5.27 Å, all at 5.62 Å and half at 5.69 Å", "energy_meV_per_magnetic_atom": -5.3}, {"order": "spins opposed in none of the Fe–Fe pairs at 3.01 Å, half at 5.27 Å, half at 5.62 Å and half at 5.69 Å", "energy_meV_per_magnetic_atom": -5.0}, {"order": "spins opposed in all of the Fe–Fe pairs at 3.01 Å, all at 5.27 Å, all at 5.62 Å and none at 5.69 Å", "energy_meV_per_magnetic_atom": -3.5}, {"order": "parallel spins", "energy_meV_per_magnetic_atom": 0}]}, "structure": {"cell": {"a": 9.265, "b": 12.317, "c": 3.007}, "sites": [["Mg", "2a", 0, 0, 0], ["Mg", "2d", 0, 0.5, 0.5], ["Mg", "4g", 0.0019, 0.282, 0], ["Fe", "4h", 0.239, 0.1161, 0.5], ["B", "4h", 0.2261, 0.8601, 0.5], ["O", "4g", 0.107, 0.1432, 0], ["O", "4g", 0.1169, 0.5766, 0], ["O", "4h", 0.1257, 0.3576, 0.5], ["O", "4h", 0.1491, 0.7632, 0.5], ["O", "4h", 0.1491, 0.9566, 0.5]], "relaxed_in": "r²SCAN+U (U = 2.5 eV on Fe)", "starting_structure": "a calculated one from the Materials Project"}, "ground_state": {"method": "r²SCAN+U", "program": "dft", "energy_above_hull_meV_per_atom": 0}, "notes_on_the_results": {"notes": ["By their coarse meshes of k-points, the list's energies can be several meV off.", "Spins are parallel out to 3.01 Å, and opposed in all of the Fe–Fe pairs at 5.27 Å and in all at 5.62 Å. The spins form (010) layers 2.9 to 3.3 Å apart, two up and two down.", "This is the lowest state found from 14 collinear starts. The list's distances and energies, per Fe, are from rougher runs with fewer k-points, on the structure relaxed from parallel spins. With the full k-points, and relaxed only where that promised a gain, this state lies 8.4 meV per Fe below parallel spins. Relaxing this order promised next to no gain, so its structure is the one to which the parallel start relaxed. The list leaves out further states, from −4.8 up."]}}